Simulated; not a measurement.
{"formula": "Sr6Ga5N", "space_group": "R-3c", "property": "surface energy and work function", "of": {"face": "(1 0 -1 1)", "terminations": ["Ga, with Ga at 0.98 Å, Sr at 1.11 Å, SrGa (out of Sr2Ga) at 1.31 Å and Sr at 1.56 Å beneath it as cut", "Sr (out of Sr2Ga), with Sr at 0.79 Å and N at 1.66 Å beneath it as cut"]}, "method": {"name": "r²SCAN on a slab", "program": "dft", "known_error": "In our r²SCAN tests, work functions were 0.2 eV too low on average and up to 0.7 (37 faces of 16 crystals), and five elements' mean surface energies within 21% of measurement; compounds' are untested."}, "notes": ["The surface stress is rough: in our test on one face of a metal, it went from 0.8 to 1.9 N/m with the mesh and the thickness.", "The cut isn't flat, but goes round some atoms.", "The cut breaks 19.5 Sr–Ga (3.28 to 3.48 Å) and 1.0 Sr–N (2.59 Å) bonds per nm², for the two new faces together.", "The slab's two sides differ, so its energy and stress are their means, and any pair of numbers is in the order of the terminations.", "The slab is bare and stoichiometric. A learned potential (PET-OMat) chose its cut and starting positions, from which r²SCAN relaxed it, with its middle held. A reconstruction may have been missed, and no other thickness was tried."], "values": {"mean_surface_energy_J_per_m2": 0.78, "work_function_eV": [2.91, 2.78], "mean_tensile_surface_stress_averaged_over_directions_N_per_m": 0.4, "outer_atoms_move_out_from_slab_middle_A": [{"Ga": -0.18}, {"Sr": -0.14}]}, "structure": {"cell": {"a": 7.552, "c": 40.238}, "sites": [["Sr", "36f", 0.0127, 0.4454, 0.2027], ["Ga", "12c", 0, 0, 0.1953], ["Ga", "18e", 0.7931, 0, 0.25], ["N", "6b", 0, 0, 0]], "relaxed_in": "r²SCAN", "starting_structure": "a calculated one from the Materials Project", "slab": {"atoms": 48, "thickness_A": 12.9, "surface_cell": {"a": 7.55, "b": 14.1, "gamma": 105.5}}}, "ground_state": {"method": "r²SCAN", "program": "dft", "energy_above_hull_meV_per_atom": 0, "magnetic_order": "none"}, "notes_on_the_results": {"notes": ["Another cut of this face gives 0.8 J/m², as the mean of its two sides."]}, "run_times": {"this_property": ["The learned potential PET-OMat, first guess at the structure, which DFT may not use (24 atoms): 6 s on 4 vCPUs (AMD EPYC).", "The learned potential PET-OMat, screening and relaxations of candidate slabs, 3 runs (at most 112 atoms): from 72 s (1 face) to 7.3 min (14 faces) on 16 vCPUs (AMD EPYC), summing to 10 min.", "r²SCAN relaxation in a fixed cell, 6 runs (cell with vacuum): from 21 s (24 atoms, 25 k-points, 6 steps) to 3.8 min (48 atoms, 15 k-points, 11 steps) on 16 vCPUs (AMD EPYC), summing to 12 min.", "r²SCAN single point, 10 runs: from 20 s (24 atoms, 64 k-points, cell with vacuum) to 2.9 min (48 atoms, 200 k-points) on 16 vCPUs (AMD EPYC), summing to 18 min.", "Together these used 11 vCPU-hours.", "These runs were for 6 cuts of its faces together."]}}